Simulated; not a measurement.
{"formula": "CaLa3Ni", "space_group": "C2/m", "property": "orbital make-up of the electronic states", "method": {"name": "r²SCAN, with Löwdin's projections of the states", "program": "our DFT code", "known_error": "In our tests on 61 crystals, our DFT code and VASP agreed within 0.05 eV on a centre and 1 point on a share nine times in ten, but another choice of orbitals often changes a share by 10 to 60% of itself, and typically moves a centre by 0.1 eV, or by 0.3 for an early metal's d and 0.7 for a metal's p."}, "notes": ["Our DFT code projects the states on free atoms' orbitals, made orthogonal by Löwdin's method, and our own script averages over energy, so counts and shares are approximate.", "A shell's centre is the mean energy of the middle 80% of its filled states, over all its element's atoms, and its marks are the means around their 10% and 90% points. Its count includes its share of the bonds, so a formally empty shell has one too.", "Energies are from the Fermi level, and states are counted down to −12 eV, or −17 for La 5d. A shell may have gaps between its marks, so its centre is a mean and needn't be a level. Weight in a distant band can pull a mark far out, and the centre too.", "Densities of states are of both spins, and are converged to about 5%, except beside narrow peaks and in dips. Those at the Fermi level are averaged over about 0.1 eV, so beside a steep edge they take in its tail.", "The rest of the states lies in shells that aren't named, such as most elements' outer s, or in no orbital, as between the atoms. Most metals' empty p shells aren't projected on, so their neighbours' counts and shares take in part of that weight.", "The empty d shell of Ca is projected on for the shares, and not for the counts.", "The d shells of Ca and La are wide enough to take in part of the neighbours' states, so their weight in the filled states and at the Fermi level can be too high.", "The f shell of La is empty in the free atom, so its count is mixed in from other states, and its weight in the filled states and at the Fermi level depends much on the projection."], "caution": "The crystal's structure or ground state is in some doubt; see the notes after the results.", "structure": {"cell": {"a": 16.312, "b": 3.99, "c": 12.752, "beta": 124.45}, "sites": [["Ca", "4i", 0.1063, 0, 0.4519], ["La", "4i", 0.0817, 0, 0.9431], ["La", "4i", 0.3468, 0, 0.7686], ["La", "4i", 0.3471, 0, 0.2391], ["Ni", "4i", 0.2662, 0, 0.9516]], "relaxed_in": "r²SCAN", "starting_structure": "a calculated one from the Alexandria database"}, "values": {"filled_shells": {"La 5d": {"electrons_per_atom": 2.4, "centre_eV": -1.15, "lower_mark_eV": -2.8, "upper_mark_eV": -0.2}, "La 4f": {"electrons_per_atom": 0.1, "centre_eV": -1.12, "lower_mark_eV": -2.7, "upper_mark_eV": -0.2}, "Ni 3d": {"electrons_per_atom": 8.8, "centre_eV": -2.06, "lower_mark_eV": -2.8, "upper_mark_eV": -1.1}}, "states_at_the_fermi_level_per_eV_per_atom": 0.86, "mean_states_per_eV_per_atom_in_ranges_from_the_fermi_level": {"−1.5 to 0 eV": 1.16, "−0.3 to 0 eV": 1.02, "0 to 0.3 eV": 1.08, "0 to 1.5 eV": 1.52}, "shares_at_the_fermi_level_percent": {"La 5d": 64, "Ca 3d": 10, "La 4f": 6, "Ni 3d": 5, "the rest": 15}, "states_at_the_fermi_level_per_eV_per_atom_of_its_element": {"Ca 3d": 0.44, "La 5d": 0.92, "La 4f": 0.081, "Ni 3d": 0.22}}, "ground_state": {"method": "r²SCAN", "program": "our DFT code", "energy_above_hull_meV_per_atom": 48, "magnetic_order": "ferrimagnetic", "kind_of_order_is_decided_in_this_method": false}, "notes_on_the_results": {"notes": ["Within 1.5 eV of the Fermi level the density of states, per eV and atom and averaged over about 0.1 eV, is highest (2.05) at the upper end of that range. Within 1.5 eV of the Fermi level it is lowest (0.86) at the Fermi level.", "The remaining notes are on the crystal's structure and ground state.", "DFT often gives a metal weak moments that the real one lacks, so this one's may not be real."]}, "run_times": {"this_property": ["Our DFT code, r²SCAN single point with density of states, 2 runs (10 atoms, 9×9×9 k-mesh, 17×17×17 k-mesh for the density of states, spin-polarised): 20 to 21 min each on 16 vCPUs (AMD EPYC).", "Our DFT code, r²SCAN single point with density of states, 2 runs (10 atoms, 9×9×9 k-mesh, 17×17×17 k-mesh for the density of states, spin-polarised): 7.9 to 24 min each on 32 vCPUs.", "Our DFT code, r²SCAN single point with density of states, with its SCF unconverged, 2 runs (10 atoms, 9×9×9 k-mesh, 17×17×17 k-mesh for the density of states, spin-polarised): 9.1 to 9.8 min each on 16 vCPUs (AMD EPYC).", "Together these used 33 vCPU-hours.", "Of these, the runs added for the analysis of the shells (methods run: r²SCAN) used 13 vCPU-hours.", "Of these, the runs added for the analysis of the Fermi level (methods run: r²SCAN) used 20 vCPU-hours.", "A calculation may also rest on runs that weren't added for it."]}}